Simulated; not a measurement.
{"formula": "Mg2Ir2Ge", "space_group": "P4/mbm", "property": "optical response and colour of a metal", "method": {"name": "r²SCAN", "program": "dft", "known_error": "In our tests on 21 metals, its reflectance near 633 nm missed the measured one by 4 percentage points in the median, but by 19 to 28 in copper, TiN and AuAl₂, and in an earlier test by 38 in VN."}, "notes": ["The spectrum is that of independent particles, without local fields or spin–orbit coupling. The free electrons' damping isn't calculated, but taken as 0.1 eV. The transitions between bands are smeared by 0.1 eV, and their lifetimes, which would smooth peaks and dips, are left out.", "A reflectance is a flat surface's at normal incidence, and the colour is that of its mirror reflection in daylight. They and ε are means over polarisations. The film is free-standing and has that mean ε, and the sunlight is AM1.5G. The sphere is far smaller than the wavelength, and a value for a range is a mean over photon energy.", "The lowest plasmon is taken as the first energy at which ε₁ rises through zero with an ε₂ under 2, or under 5 if that zero is sharp. The strongest peak of energy loss can lie far higher. Over 8 eV ε₁ often grazes zero, so the plasmon can be many eV wide, and another zero could have counted. Its energy hasn't been tested against measurement."], "caution": "The crystal's structure or ground state is in some doubt; see the notes after the results.", "structure": {"cell": {"a": 6.248, "c": 4.313}, "sites": [["Mg", "4g", 0.1633, 0.6633, 0], ["Ir", "4h", 0.3548, 0.8548, 0.5], ["Ge", "2b", 0, 0, 0.5]], "relaxed_in": "r²SCAN", "starting_structure": "a calculated one from the Open Quantum Materials Database"}, "values": {"unscreened_plasma_energy_of_free_electrons_eV": 4.66, "least_unscreened_plasma_energy_over_polarisations_eV": 3.47, "polarisation_of_plasmon_and_onset": "along c", "lowest_plasmon_eV": 14.45, "interband_onset_eV": null, "reflectance_percent": {"450 nm": 45, "550 nm": 56, "633 nm": 52, "650 nm": 50}, "permittivity_at_633_nm": {"ε1": 13, "ε2": 13}, "interband_ε2": {"0.5 eV": 26, "0.75 eV": 13, "1 eV": 6.9, "1.25 eV": 4.6, "1.5 eV": 4.2, "2 eV": 13, "3 eV": 12, "5 eV": 9.4}, "colour_CIELAB": {"L*": 79, "a*": -5, "b*": 9, "C*": 11}, "sunlight_absorbed_by_an_opaque_piece_percent": 47, "daylight_through_a_10_nm_film_percent": 25, "width_of_hyperbolic_range_eV": 0.64, "absorption_of_a_small_sphere_in_water_um2_per_um3": {"400 to 700 nm": 20, "700 to 1350 nm": 4.8}, "mean_interband_ε2_from_800_to_2500_nm": 9.9}, "ground_state": {"method": "r²SCAN", "program": "dft", "energy_above_hull_meV_per_atom": 42, "magnetic_order": "none"}, "notes_on_the_results": {"notes": ["The free electrons' plasma energy is 4.66 eV (3.5 across c and 6.4 along c). The plasmon is given for light polarised along c, where the crystal conducts best. That polarisation's ε₁ first rises through zero at 2.98 eV, but with an ε₂ of 3.5 that is too damped to count as a plasmon. With such a loss a zero counts only if its width is under a fifth of its energy, and this one's width is 1.20 eV. The lowest zero that is sharp, or has little loss, is the plasmon at 14.45 eV.", "Up to 8 eV, the mean ε₂ of the transitions between bands has a local peak of 20 at 2.3 eV. For light polarised along c, the ε₂ of the transitions between bands is already over 1 at 0.3 eV, the lowest energy that is looked at, so no onset is given. A clear window, in which it stays under 1 just above the plasmon, is looked for only where the plasmon lies under 5 eV.", "At 633 nm, by axis, ε is 22 + 14i across c and −6.8 + 9.5i along c. Depending on the polarisation, it reflects 47% across c and 61% along c, a contrast of 13 points by the unrounded values.", "Between 0.5 and 5 eV, a small sphere of it in water absorbs with its most prominent peak at 2.63 eV, where its cross-section for each volume is 30 μm² per μm³ and ε is −2.5 + 3.9i for the polarisation that absorbs most. By 5 eV that cross-section has risen further, to 47. The sphere's plasmon needs ε₁ near −3.5 and a small ε₂.", "From 1.12 eV to 1.76 eV the crystal is hyperbolic: ε₁ is negative for one polarisation and positive for another, and in both larger in size than ε₂. The loss matters least at 1.24 eV, where ε is 8.6 + 3.7i across c and −22 + 9.7i along c. Its lower end is set by the positive ε₁, and just beyond it ε is 4.9 + 4.9i across c. Its upper end is set by the negative ε₁, and just beyond it ε is −7.7 + 7.8i along c.", "The remaining notes are on the crystal's structure and ground state.", "Another structure of this formula, one from OQMD in space group Immm, lies 32 meV per atom below the crystal."]}, "run_times": {"this_property": ["r²SCAN single point with independent-particle optics (10 atoms, 350 k-points, 175-point k-mesh for the optics, 141 bands, k·p interpolation between the k-points): 91 s on 4 vCPUs (Intel Xeon)."]}}